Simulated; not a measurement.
{"title": "Cl₂ breaking the Si–Ge dimer bond of (*Ge)₂(*GeCl)SiCl, on Si₀.₅Ge₀.₅(100)-(2×1), with one Cl on each dimer atom, at site 4", "sort": "cleavage of a dimer bond", "process": "chemical etching, by neutral molecules or atoms in a vacuum, with no ions, light or solvent", "equation": "(*Ge)₂(*GeCl)SiCl + Cl₂(g) → (*Ge)₂SiCl₂ + *GeCl₂", "notation": "A star marks an atom that is bound to the rest of the solid, a dot a dangling bond, and (g) one molecule or atom in the gas.", "surface": "Si₀.₅Ge₀.₅(100)-(2×1), with one Cl on each dimer atom.", "molecules": ["Cl₂, chlorine"], "series": [{"series": "A molecule breaks one of a surface atom's bonds (the proton's relay: none; the surface: Si₀.₅Ge₀.₅(100)-(2×1), with one Cl on each dimer atom; the site: 4; the bond: to *GeCl (a dimer bond); the atom's end groups: Cl; the atom's bonds to the solid: 3)", "what_changes": "the etchant", "here": "Cl₂"}, {"series": "A molecule breaks one of a surface atom's bonds (the etchant: Cl₂; the proton's relay: none; the surface: Si₀.₅Ge₀.₅(100)-(2×1), with one Cl on each dimer atom; the site: 4; the atom's end groups: Cl; the atom's bonds to the solid: 3; the kind of bond: one to the solid)", "what_changes": "the bond", "here": "to *GeCl (a dimer bond)"}, {"series": "A molecule breaks one of a surface atom's bonds (the etchant: Cl₂; the proton's relay: none; the atom's end groups: Cl; the atom's bonds to the solid: 3; the kind of bond: one to the solid)", "what_changes": "the surface and its site, and where an atom has unlike bonds the one that breaks", "here": "Si₀.₅Ge₀.₅(100)-(2×1), with one Cl on each dimer atom; site 4; (*Ge)₂(*GeCl)SiCl; bond to *GeCl (a dimer bond)"}, {"series": "A molecule breaks one of a surface atom's bonds (the etchant: Cl₂; the proton's relay: none; the surface: Si₀.₅Ge₀.₅(100)-(2×1), with one Cl on each dimer atom; the site: 4; the atom's end groups at first: Cl; the kind of bond: one to the solid; the earlier steps' gas: Cl₂)", "what_changes": "the number of earlier steps on that atom, and where an atom has unlike bonds the one that breaks", "here": "0, (*Ge)₂(*GeCl)SiCl, bond to *GeCl (a dimer bond)"}, {"series": "A molecule breaks one of a surface atom's bonds (the etchant: X₂; the proton's relay: none; the surface: Si₀.₅Ge₀.₅(100)-(2×1), with one X on each dimer atom; the site: atom 53, (*Ge)₂(*GeX)SiX; the bond: to *GeX (a dimer bond); the atom's end groups: X; the atom's bonds to the solid: 3)", "what_changes": "the halogen X", "here": "Cl"}], "method": {"slab": "The slab was cut from the bulk crystal, with 7 atomic layers and an H-capped back. The lowest 2 layers and their H are held. For this record DFT relaxed all but the 32 held atoms of the slab's 80 (Ge₂₈Si₂₈H₁₆Cl₈), in a periodic cell of 11.07 by 11.07 Å at 90° (1.22 nm²) that is 27.5 Å high. The cell's sides and the held atoms' places were set beforehand, with our DFT code, another plane-wave PAW code.", "dft": "Plane-wave PAW DFT in VASP 6.6.1, with a cutoff of 500 eV, a 2×2 mesh of k-points shifted from Γ by 0.5 and 0.5 of a step, Gaussian smearing of 0.01 eV and a dipole correction. Each gas is one molecule in a box, at the same cutoff. The PAW datasets are VASP's Cl_h, Ge_GW, Ge_d, H_GW and Si, whose projectors are applied in real space on slabs. Of an element's two, the one with the d shell as valence is for its atoms in the bonds that the search named, those that leave, those bound to N, O or F before the step, and a gas's. Structures were converged on r²SCAN+rVV10's own forces, to 0.03 eV/Å unless a doubt says otherwise, by our optimiser, in which a learned potential only chooses the next point. Each energy is then a single point from a fresh start, with its total moment held at a whole number. Where a closed shell on a slab had orbitals that polarise easily, or a narrow gap, a start with opposed moments was tried too, and a triplet if that won, if the gap was narrow or, in r²SCAN+rVV10, if one atom had filled and empty levels close together. A molecule with a small gap was tried at other total moments. Other methods began from r²SCAN+rVV10's moments, and on a slab kept an open shell's total. The lowest state is given, and that search can miss a lower one. The values in HSE06-D3(BJ), rev-vdW-DF2 and RPBE are such single points on r²SCAN+rVV10's structures, and not those methods' own minima or saddles. RPBE has no dispersion term, so can put a state that dispersion binds, as it does a large adsorbed molecule, far too high. Short launches in RPBE start each run, seed its spins, and print the charges of r²SCAN+rVV10's orbitals, which they then hold still. Their energies and forces, of which VASP can warn, aren't used. HSE06's exact exchange is on VASP's coarser grid (PRECFOCK = Fast), which by an estimate puts about 1% of such cases off by 0.02 to 0.05 eV, or over 10% of a small value.", "search": "Paths were searched with the potential PET-MAD (PET-MAD-S 1.6, learned from r²SCAN without spin), with D3(BJ) added. From 1 choice of reacting atoms it relaxed 99 poses with the bonds half made, tried to climb from 9 of them to saddles, and drove the bonds from 26 other starts, and found 5 paths, repeats included. One of the lowest paths was then tried in DFT. A path, or another reaction altogether, may exist. Beside those counts, a second search from 29 new starts, with another learned potential, offered DFT no further path. Paths that begin after some other reaction were refused. That was so for 25 of the first search's tries, so another reaction may come first. Products with no other broken bond were also sought from every side of the bond. A further try sought open lines along which to lead the etchant to the bond, but none looked promising in PET-MAD, so DFT followed none.", "zero_point_terms": "They are harmonic, from the vibrations of 10 atoms at and around the reacting bonds, with all the others held. DFT's are from central differences of 0.03 Å, which soften the turning of an X–H, so that a free H₂'s or HF's reads up to about 200i cm⁻¹. "}, "known_errors": ["Where 17 saddles from the same search were set against experiments, mostly for small molecules on silicon and metals, r²SCAN+rVV10's energy from the gas was off by 0.38 eV on average (70% of their mean size), and too low in 16. Against seven measured activation energies of eliminations from silanes, halodisilanes and germanes in the gas, r²SCAN+rVV10 with zero-point terms was off by 0.18 eV on average (8%), and missed our mark on the changes between like reactions (0.28 eV off, or about 100% of their mean size). On those molecules ωB97M-V (7%) and CCSD(T) (5%) met our marks. The highest step of one atom's removal didn't predict the measured activation energies of eight whole etches of Si and SiO₂, and missed our mark. Three of those, all by halogens or their atoms, had a stage for which no path to a stable product was found, and the other five were off by 0.8 eV on average (about 80%). These checks, and any counts of repeated searches, are from calculations in our DFT code, another code. The quickest 26 of 28 steps that were searched afresh in both codes had the same sort of outcome, though in one a search found only a part of the path. Their r²SCAN+rVV10 barriers and other energies differed by a mean 0.018 eV (under 2%), and by at most 0.05 eV but for two reaction energies (0.13 and 0.28 eV), whose searches probably found different products. The other 2 weren't compared.", "In a random 44 steps with a whole barrier, a harder search from another seed moved that by a mean 0.04 eV (3%), and lowered no highest saddle by over 0.05 eV, but in two it found only a barrier 0.3 or 0.5 eV (5 or 48%) higher. Of eight with a partial or stray path, it lowered one by 1.05 eV (75% of those barriers' mean). Of 11 with no barrier, it gave a saddle in one. ", "Energies are electronic ones, extrapolated to no smearing, with no zero-point, thermal or entropy terms and no spin–orbit coupling. They hold for this slab and coverage, and the slab's size wasn't varied for this case."], "doubts": ["In this step both of the molecule's halves form new bonds. A step in which one atom is taken and the rest escapes as a radical wasn't searched, and may be easier.", "The alloy is one random arrangement, with each layer half Ge and every dimer Si–Ge, whereas Ge gathers at a real face."], "reacting_bonds": {"mechanism_searched": "The reacting Si atom gains Cl, and the Ge atom from which it parts gains Cl.", "where_the_product's_search_began": "directly", "bonds_to_form": ["Si53–Cl81", "Ge50–Cl82"], "bonds_to_break": ["Cl81–Cl82", "Si53–Ge50"]}, "outcome": "No path for this step was found, so the barrier is unknown. The search ended thus: “The etchant had already reacted where the path began.” The product is the lowest that a separate search with the potential found, relaxed by DFT. But a freer search for the etchant's first reaction there, which has a record of its own, did find a path on which this bond parts.", "values": [{"quantity": "barrier", "definition": "No path was found.", "eV": null}, {"quantity": "adsorption energy", "definition": "The energy of the adsorbed complex less that of the reactants apart. It's negative where the gas binds, before it reacts. Only places near the reacting sites were searched.", "eV": {"r²SCAN+rVV10": -0.21, "HSE06-D3(BJ)": -0.21, "rev-vdW-DF2": -0.21, "RPBE": 0.11}, "agreement": "The slab's 3 methods with dispersion agree on the sign, and span 0.00 eV, or 0% of r²SCAN+rVV10's value. RPBE, without dispersion, has the opposite sign to r²SCAN+rVV10.", "zero_point_term_to_add_eV": {"r²SCAN+rVV10": 0.02}}, {"quantity": "reaction energy", "definition": "The energy of the surface after the step less that of the reactants apart. It's negative where the step releases energy.", "eV": {"r²SCAN+rVV10": -1.7, "HSE06-D3(BJ)": -1.57, "rev-vdW-DF2": -1.6, "RPBE": -0.08}, "agreement": "The slab's 3 methods with dispersion agree on the sign, and span 0.13 eV, or 8% of r²SCAN+rVV10's value. RPBE, without dispersion, has the same sign as r²SCAN+rVV10.", "zero_point_term_to_add_eV": {"r²SCAN+rVV10": 0.04}}], "states": {"about": "All of these are r²SCAN+rVV10's, unless a key names another method. An atom's number is its place in the cell, and a bonded neighbour is any atom within about 1.3 times the sum of the covalent radii, which at a saddle can be a mere contact. Energies count from the surface before the step, with any arriving gas far away. A slab's gap and edges are those of the whole thin slab at its k-points, surface states and underside included, so they aren't the material's own. Those points omit Γ, so they can overstate even the slab's gap, and serve only to compare states. Where a molecule has no bound empty level, its LUMO is a state of its box. The dipole is the whole cell's, and is positive where its positive end is on top. Bader's charges are left out where their basins were doubtful, and on a slab with covalent bonds between like atoms, where their signs can mislead. Hirshfeld's are on another scale, and are usually several times smaller. ", "in_order": [{"state": "the surface before the step", "is": "a minimum", "lengths_Å": {"Si53–Ge50": 2.46}, "bonded_neighbours_Å": {"Ge50": "Cl74 2.16, Si47 2.40, Si42 2.41, Si53 2.46", "Si53": "Cl77 2.04, Ge46 2.38, Ge45 2.39, Ge50 2.46"}, "hirshfeld_charges_e": {"Ge50": 0.1, "Si53": 0.11}, "gap_eV": {"r²SCAN+rVV10": 1.48, "HSE06-D3(BJ)": 1.89}, "band_edges_from_the_vacuum_eV": {"r²SCAN+rVV10": {"highest_filled": -6.3, "lowest_empty": -4.82}, "HSE06-D3(BJ)": {"highest_filled": -6.59, "lowest_empty": -4.69}}, "dipole_e_Å": -0.9}, {"state": "the arriving gas", "is": "a molecule of Cl₂", "lengths_Å": {"Cl81–Cl82": 1.99}, "bonded_neighbours_Å": {"Cl81": "Cl82 1.99", "Cl82": "Cl81 1.99"}, "hirshfeld_charges_e": {"Cl81": 0.0, "Cl82": 0.0}, "homo_lumo_gap_eV": {"r²SCAN+rVV10": 3.5, "HSE06-D3(BJ)": 4.8}}, {"state": "the adsorbed complex", "is": "a minimum off the path, the lowest that was found with the gas whole, which may lie at another site", "energy_eV": -0.21, "lengths_Å": {"Cl81–Cl82": 2.0, "Cl82–Cl78": 3.11, "Cl82–Cl77": 3.62}, "bonded_neighbours_Å": {"Cl77": "Si53 2.04", "Cl78": "Ge54 2.18", "Cl81": "Cl82 2.00", "Cl82": "Cl81 2.00"}, "hirshfeld_charges_e": {"Cl77": -0.06, "Cl78": -0.12, "Cl81": -0.02, "Cl82": -0.01}, "gap_eV": {"r²SCAN+rVV10": 1.48, "HSE06-D3(BJ)": 1.89}, "dipole_e_Å": -0.96}, {"state": "the surface after the step", "is": "a minimum", "energy_eV": -1.7, "lengths_Å": {"Si53–Cl81": 2.08, "Ge50–Cl82": 2.24, "Cl81–Cl82": 2.97, "Si53–Ge50": 3.73}, "bonded_neighbours_Å": {"Ge50": "Cl74 2.15, Cl82 2.24, Si47 2.37, Si42 2.46", "Si53": "Cl77 2.03, Cl81 2.08, Ge45 2.37, Ge46 2.43", "Cl81": "Si53 2.08", "Cl82": "Ge50 2.24"}, "hirshfeld_charges_e": {"Ge50": 0.19, "Si53": 0.18, "Cl81": -0.05, "Cl82": -0.09}, "gap_eV": {"r²SCAN+rVV10": 1.48, "HSE06-D3(BJ)": 1.89}, "band_edges_from_the_vacuum_eV": {"r²SCAN+rVV10": {"highest_filled": -6.29, "lowest_empty": -4.81}, "HSE06-D3(BJ)": {"highest_filled": -6.58, "lowest_empty": -4.68}}, "dipole_e_Å": -0.89}]}, "structures": {"about": "Positions in Å of the reacting groups and the atoms that hold them, with the vacuum along +z. The minima and saddles are r²SCAN+rVV10's. The slab is periodic in its plane, so two bonded atoms may be printed a cell apart.", "the surface before the step": "Si42 6.96 6.85 13.86; Ge45 9.65 4.23 13.87; Ge46 12.35 6.96 13.93; Si47 9.77 9.63 13.91; Ge50 8.80 7.78 15.10; Si53 10.54 6.04 15.16; Cl74 8.25 8.32 17.12; Cl77 11.01 5.54 17.09", "the surface after the step": "Si42 7.10 6.79 13.92; Ge45 9.70 4.03 13.82; Ge46 12.18 7.00 14.03; Si47 9.75 9.87 13.81; Ge50 8.52 8.36 15.17; Si53 10.84 5.44 15.34; Cl74 6.95 8.97 16.49; Cl77 12.38 4.73 16.46; Cl81 9.30 5.51 16.73; Cl82 10.19 8.35 16.66"}, "run_times": ["search for the step's paths with the learned potential PET-MAD and D3(BJ), 2 runs (82 atoms): 1,142 to 2,319 s each on 16 vCPUs (AMD EPYC).", "starts for a second search with the learned potential PET-MAD and D3(BJ), 2 runs (82 atoms): 218 to 361 s each on 8 vCPUs (AMD EPYC).", "searches for saddles and their ends with a learned potential, and not DFT, 2 runs (82 atoms): 102 to 158 s each on one shared H100.", "search for the lowest product with the learned potential PET-MAD and D3(BJ) (82 atoms): 168 s on 16 vCPUs (AMD EPYC).", "single points of a molecule or a capped cluster in HSE06-D3(BJ), ωB97M-V, r²SCAN+rVV10, in a triple-zeta basis, in PySCF, 4 runs (23 to 25 atoms): 324 to 526 s each on 16 vCPUs (AMD EPYC, Intel Xeon).", "single points of a molecule or a capped cluster in HSE06-D3(BJ), ωB97M-V, r²SCAN+rVV10, in a triple-zeta basis, in PySCF (2 atoms): 11 s on 8 vCPUs (Intel Xeon).", "search for open lines to the bond with the learned potential PET-MAD and D3(BJ) (82 atoms): 265 s on 16 vCPUs (Intel Xeon).", "search for an intact product with the learned potential PET-MAD and D3(BJ) (82 atoms): 363 s on 16 vCPUs (AMD EPYC)."]}